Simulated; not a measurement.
{"formula": "Mg4CuGa", "space_group": "I422", "property": "relaxed structure and formation energy", "method": {"name": "r²SCAN", "program": "dft", "known_error": "On alloys and other crystals with few anions or none in our tests, it missed measured formation enthalpies by 0.05 eV per atom and volumes by 1.5% on average. Its competing phases and elements may have used any of our builds. Put on one zero, their energies agreed within 0.13 meV per atom in nine of ten, but about one magnetic run in fifty ended in another state."}, "notes": ["A learned potential took the relaxation's first steps, and DFT finished it. No distortion of lower symmetry was looked for, except any that an order of spins or orbitals brings, so the crystal may be unstable against one.", "The hull is built from a list of measured and predicted phases of these elements, in the same method. Most of those were relaxed by a learned potential and then loosely by DFT, which in a few left the potential's cell as it was.", "In our tests the cohesive energies of 22 transition metals missed by 0.4 eV per atom on average, and a compound carries its elements' errors in proportion.", "The states at the Fermi level are averaged over about 0.1 eV.", "The formation energy is relative to hcp Mg, fcc Cu and α-Ga.", "Our list of phases has no other structure of this formula, so none was compared."], "structure": {"cell": {"a": 6.646, "c": 5.123}, "sites": [["Mg", "8j", 0.1613, 0.6613, 0.25], ["Cu", "2a", 0, 0, 0], ["Ga", "2b", 0, 0, 0.5]], "relaxed_in": "r²SCAN", "before_relaxation": {"source": "a calculated one from the Alexandria database", "space_group": "I422", "cell": {"a": 6.751, "c": 5.079}, "sites": [["Mg", "8j", 0.158, 0.658, 0.25], ["Cu", "2a", 0, 0, 0], ["Ga", "2b", 0, 0, 0.5]]}}, "values": {"formation_energy_eV_per_atom": -0.113, "energy_above_hull_meV_per_atom": 24, "cohesive_energy_eV_per_atom": 2.38, "band_gap_eV": 0.0, "states_at_fermi_level_per_eV_per_atom": 0.37, "unenhanced_sommerfeld_coefficient_mJ_per_K2_per_mol_of_atoms": 0.87, "density_g_per_cm3": 3.38, "volume_Å3_per_atom": 18.85, "magnetic_order": "none", "dimensions_of_bonding": 3, "is_polar": false, "nearest_neighbours_Å": {"Cu–Ga": 2.56, "Mg–Cu": 2.8}, "neighbours": {"Mg": "2 Cu at 2.80 Å, 2 Ga at 2.80 Å and 11 Mg at 3.03 to 3.53 Å", "Cu": "2 Ga at 2.56 Å and 8 Mg at 2.80 Å", "Ga": "2 Cu at 2.56 Å and 8 Mg at 2.80 Å"}, "lowest_mixture_of_other_formulas": [{"formula": "Mg3Cu2Ga", "space_group": "Fd-3m", "share_of_atoms": 0.5, "formation_energy_eV_per_atom": -0.192, "structure_is_by_analogy": true}, {"formula": "Mg5Ga2", "space_group": "Ibam", "share_of_atoms": 0.292, "formation_energy_eV_per_atom": -0.142, "structure_is_from": "the Materials Project"}, {"formula": "Mg", "share_of_atoms": 0.208}], "energy_above_that_mixture_meV_per_atom": 24}, "notes_on_the_results": {"notes": ["The relaxed crystal is itself among the listed phases, one from Alexandria.", "No moments survive from a start with parallel spins."]}, "run_times": {"relaxation_and_ground_state": ["The learned potential PET-MAD, first guess at the structure, which DFT may not use (6 atoms): 11 s on 4 vCPUs (Intel Xeon).", "r²SCAN single point, 4 runs (6 atoms): from 7 s (7×7×7 k-mesh, light settings) to 14 s (768 k-points) on 4 vCPUs (AMD EPYC), summing to 44 s.", "r²SCAN relaxation (6 atoms, 320 k-points, 7 steps): 20 s on 4 vCPUs (AMD EPYC).", "r²SCAN relaxation (6 atoms, 768 k-points, 6 steps): 12 s on 16 vCPUs (AMD EPYC).", "r²SCAN single point with band energies (6 atoms, 360 k-points, bands at 216 k-points): 22 s on 4 vCPUs (AMD EPYC).", "Together these used 9.7 vCPU-minutes."]}}